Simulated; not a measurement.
{"formula": "Nb", "space_group": "Im-3m", "property": "sound speeds, the Debye temperature, and rough estimates of the thermal conductivity", "method": {"name": "Christoffel's equation for sound, starting from the crystal as relaxed in LAK", "program": "VASP 6.6.1", "run_in": "LAK", "by_quantity": ["Debye temperature, longitudinal speed of sound, transverse speed of sound: LAK, from the elastic constants"], "in_general": "The elastic constants, from strained cells in the ground state's own method, give the speeds and the Debye temperature. Cahill's model gives the conductivity of a glass, and Slack's formula a rough one for the crystal, with no scattering calculated and the anharmonicity guessed from Poisson's ratio. In our test on 51 measured crystals, with r²SCAN's elastic constants, Slack's was typically off by a factor of 2.6, either way. The ground state's own program gives the stresses. Our own scripts fit the elastic constants to them, and apply the published formulas."}, "values": {"longitudinal_sound_speed_of_a_polycrystal_in_km/s": 4.86, "shear_sound_speed_of_a_polycrystal_in_km/s": 1.72, "Debye_mean_of_the_sound_speeds_in_km/s": 1.89, "highest_sound_speed_in_any_direction_in_km/s": 5.27, "lowest_sound_speed_in_any_direction_in_km/s": 1.32, "acoustic_impedance_of_a_polycrystal_in_MRayl": 39.6, "Debye_temperature_from_the_elastic_constants_in_K": 211, "least_lattice_thermal_conductivity_at_300_K_by_Cahill's_model_in_W/(m_K)": 0.6, "lattice_thermal_conductivity_at_300_K_by_Slack's_formula_in_W/(m_K)": null}, "structure": {"cell": {"a": 3.36}, "sites": [["Nb", "2a", 0, 0, 0]], "relaxed_in": "LAK", "starting_structure": "a measured one from the Crystallography Open Database"}, "notes_on_the_results": {"notes": ["Sound, from the elastic constants by VASP's LAK: in a polycrystal 4.86 km/s lengthwise and 1.72 in shear, from a bulk modulus of 160 GPa, a shear modulus of 23.9 GPa and a density of 8.13 g/cm³. Its acoustic impedance is 39.6 MRayl.", "The three waves' speeds in km/s are 5.27, 1.32 and 1.32 along a. Over all directions they range from 1.32 to 5.27.", "Debye temperature: 211 K, from a mean speed of 1.89 km/s, which is over the single crystal's directions and weights the slowest waves most.", "Cahill's model gives 0.60 W/(m K) at 300 K for the conductivity that its lattice would have as a glass, which is roughly the least that it could have.", "In LAK it is a metal, whose electrons carry and scatter heat, so Slack's estimate is left out."]}, "run_times": {"this_calculation": ["The learned potential PET-OMat, finite-difference Hessian to precondition DFT's relaxation, 2 runs (1 atom): 1 to 2 s each on 4 vCPUs (AMD EPYC).", "VASP, LAK relaxation in a fixed cell for the elastic constants, 2 runs (1 atom, 28×28×28 k-mesh, 1 step): 2.8 to 3.0 min each on 16 vCPUs.", "Together these used 93 vCPU-minutes."]}}